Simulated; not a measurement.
{"formula": "Sr3Sc4O9", "space_group": "R3", "property": "Seebeck coefficient against doping and temperature", "of": {"carriers": "electrons"}, "method": {"name": "Boltzmann equation at a constant relaxation time, on r²SCAN's bands with spin–orbit coupling", "program": "The DFT code and BoltzTraP2 26.3.1"}, "notes": ["BoltzTraP2 interpolated the bands from 91 k-points that symmetry leaves distinct, and misses further points near the edges by about 3 meV.", "Each mass is that of one parabolic band with as many electrons and the same conductivity or Seebeck coefficient.", "The values without an axis are for grains of all orientations side by side.", "While one sign of carrier conducts, the coefficient depends on how the relaxation time changes with energy, and not on its length. The second set of values has scattering in proportion to the density of states, which in doped crystals missed measurements by more, nearly always falling short, and sometimes had the wrong sign.", "The highest power factor is sought among the dopings of 10¹⁷ to 10²¹ per cm³ that give the coefficient the carriers' own sign, and leave the Fermi level within 0.5 eV of the gap.", "Doping only moves the Fermi level in the static crystal's bands, which is crude at 10²¹ per cm³. Phonon drag and polarons are left out, and whether the crystal can be so doped or so heated isn't calculated.", "The remaining notes are on the crystal's structure and ground state.", "The gap in r²SCAN is typically 20 to 30% too narrow, by our tests."], "caution": "Some of these results are doubtful; see the notes after them.", "values": {"net_doping_per_cm3": [1e+18, 1e+19, 1e+20, 1e+21], "seebeck_coefficient_microvolt_per_K": {"300 K": [-628, -434, -263, -124], "600 K": [-748, -550, -353, -161], "900 K": [-774, -576, -377, -176]}, "seebeck_coefficient_with_scattering_by_density_of_states_microvolt_per_K": {"300 K": [-469, -273, -93, 15], "600 K": [-625, -427, -233, -69], "900 K": [-701, -503, -306, -127]}, "seebeck_coefficient_by_axis_microvolt_per_K": {"a": {"300 K": [-644, -450, -276, -129], "600 K": [-753, -554, -357, -163], "900 K": [-774, -576, -377, -175]}, "c": {"300 K": [-604, -410, -240, -114], "600 K": [-739, -541, -345, -158], "900 K": [-774, -576, -377, -179]}}, "conductivity_over_relaxation_time_1e18_per_ohm_m_s": {"300 K": [0.015, 0.15, 1.3, 8.7], "600 K": [0.0072, 0.072, 0.7, 5.8], "900 K": [0.005, 0.05, 0.49, 4.3]}, "conductivity_over_relaxation_time_by_axis_1e18_per_ohm_m_s": {"a": {"300 K": [0.014, 0.13, 1.2, 8.8], "600 K": [0.0071, 0.071, 0.69, 5.9], "900 K": [0.0049, 0.049, 0.49, 4.3]}, "c": {"300 K": [0.018, 0.18, 1.5, 8.7], "600 K": [0.0075, 0.075, 0.73, 5.8], "900 K": [0.0051, 0.051, 0.5, 4.3]}}, "fermi_level_above_the_conduction_band_bottom_eV": {"300 K": [-0.11, -0.05, 0.02, 0.09], "600 K": [-0.32, -0.2, -0.08, 0.05], "900 K": [-0.55, -0.37, -0.19, 0.0]}, "conductivity_mass_in_electron_masses": {"300 K": [1.9, 1.9, 2.1, 3.2], "600 K": [3.9, 3.9, 4.0, 4.8], "900 K": [5.7, 5.7, 5.7, 6.5]}, "seebeck_mass_in_electron_masses": {"300 K": [2.8, 2.9, 3.5, 4.7], "600 K": [3.6, 3.6, 3.6, 3.4], "900 K": [2.9, 2.9, 2.9, 2.6]}, "highest_power_factor_over_relaxation_time_1e10_W_per_m_K2_s": {"300 K": 14, "600 K": 16, "900 K": 14}, "doping_at_that_power_factor_per_cm3": {"300 K": 6e+20, "600 K": 7e+20, "900 K": 8e+20}, "seebeck_coefficient_at_that_power_factor_microvolt_per_K": {"300 K": -154, "600 K": -190, "900 K": -200}, "gap_of_these_bands_eV": 4.09}, "structure": {"cell": {"a": 5.671, "c": 23.6}, "sites": [["Sr", "3a", 0, 0, 0], ["Sr", "3a", 0, 0, 0.1686], ["Sr", "3a", 0, 0, 0.5774], ["Sc", "3a", 0, 0, 0.3029], ["Sc", "3a", 0, 0, 0.4276], ["Sc", "3a", 0, 0, 0.7415], ["Sc", "3a", 0, 0, 0.8669], ["O", "9b", 0.0127, 0.5733, 0.0294], ["O", "9b", 0.1068, 0.3347, 0.9182], ["O", "9b", 0.1151, 0.7735, 0.4763]], "relaxed_in": "r²SCAN", "starting_structure": "a calculated one from the Alexandria database"}, "ground_state": {"method": "r²SCAN", "program": "dft", "energy_above_hull_meV_per_atom": 39, "magnetic_order": "none"}, "notes_on_the_results": {"notes": ["The bands have a gap of 4.09 eV, against a gap of 4.09 eV without spin–orbit coupling.", "Within 0.3 eV of their bottom, the conduction bands have minima at Γ (one valley) and at the zone-boundary point k = (0.5, 0, 0.5) (3 valleys, 0.07 eV higher). Here k is in the reciprocal axes of the conventional cell. Valleys with a barrier of under 15 meV between them count as one."], "on_the_method": {"known_error": "In our only tests with gaps over 1 eV in r²SCAN, on three oxides and TiCoSb, whose gaps reach 2.2 eV, it fell short of all 14 measured coefficients, typically by a third."}}, "run_times": {"this_property": ["r²SCAN+SOC single point with band energies, 3 runs (16 atoms, 49 k-points): from 16 s (bands at 15 k-points) to 56 s (bands at 77 k-points) on 16 vCPUs (AMD EPYC), summing to 99 s.", "BoltzTraP2, band interpolation and Boltzmann transport (16 atoms, 30 bands, 91 irreducible k-points): 12 s on 4 vCPUs (AMD EPYC).", "BoltzTraP2, band interpolation and search for valleys (16 atoms, 30 bands, 91 irreducible k-points): 6 s on 4 vCPUs (AMD EPYC).", "Together these used 28 vCPU-minutes."]}}